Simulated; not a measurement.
{"formula": "C13H11N3O2S", "space_group": "P-1", "property": "effective masses", "method": {"name": "r²SCAN+rVV10 without spin–orbit coupling or phonons, as the bare bands' conductivity masses, averaged over each edge's carriers at 300 K", "program": "The DFT code and BoltzTraP2 26.3.1"}, "notes": ["A carrier's mass is the harmonic mean over directions.", "The distance to the next band is the least at one k-point, among the states within 0.1 eV of the edge.", "Values are capped at 50 mₑ. A heavier mass is only rough, and the interpolation's noise can make it far too light.", "Coordinates of k are in the reciprocal axes of the conventional cell.", "The remaining notes are on the crystal's structure and ground state.", "In a crystal of molecules, the gap in r²SCAN+rVV10 was typically 35 to 45% narrower than by G₀W₀ in our tests."], "structure": {"cell": {"a": 7.138, "b": 9.126, "c": 9.802, "alpha": 99.21, "beta": 104.93, "gamma": 101.73}, "sites": [["C", "2i", 0.0587, 0.0889, 0.2484], ["C", "2i", 0.0673, 0.3024, 0.4895], ["C", "2i", 0.0853, 0.8344, 0.5614], ["C", "2i", 0.0881, 0.9392, 0.6832], ["C", "2i", 0.1719, 0.6219, 0.9006], ["C", "2i", 0.2098, 0.2251, 0.3025], ["C", "2i", 0.2009, 0.4873, 0.9433], ["C", "2i", 0.2144, 0.3335, 0.4219], ["C", "2i", 0.2402, 0.8668, 0.485], ["C", "2i", 0.256, 0.7575, 0.0043], ["C", "2i", 0.3124, 0.4914, 0.0853], ["C", "2i", 0.3656, 0.7597, 0.1466], ["C", "2i", 0.3973, 0.6278, 0.1906], ["H", "2i", 0.0566, 0.0047, 0.1562], ["H", "2i", 0.0731, 0.3839, 0.585], ["H", "2i", 0.0902, 0.6193, 0.7902], ["H", "2i", 0.1715, 0.8293, 0.368], ["H", "2i", 0.2044, 0.0462, 0.7247], ["H", "2i", 0.2419, 0.8656, 0.9764], ["H", "2i", 0.3318, 0.4393, 0.4627], ["H", "2i", 0.3164, 0.9888, 0.5124], ["H", "2i", 0.3528, 0.8029, 0.5152], ["H", "2i", 0.4282, 0.8696, 0.2231], ["H", "2i", 0.4858, 0.6308, 0.2992], ["O", "2i", 0.426, 0.1157, 0.1556], ["O", "2i", 0.4332, 0.6218, 0.6818], ["N", "2i", 0.1364, 0.3371, 0.8658], ["N", "2i", 0.1985, 0.2498, 0.9477], ["N", "2i", 0.3101, 0.34, 0.0825], ["S", "2i", 0.4009, 0.2585, 0.2218]], "relaxed_in": "r²SCAN+rVV10", "starting_structure": "a measured one from the Crystallography Open Database"}, "values": {"electron_mass_mₑ": 6.8, "electron_masses_by_direction_mₑ": {"at 8° from [10−1]": 3.2, "at 8° from b": 8.7, "at 22° from [101]": "over 50"}, "electron_density_of_states_mass_mₑ": 6.4, "effective_density_of_conduction_states_at_300_K_per_cm3": 4.1e+20, "conduction_bottom_at": "zone-boundary point k = (0, 0, 0.5)", "distance_to_the_next_conduction_band_eV": 0.13, "hole_mass_mₑ": 7.3, "hole_masses_by_direction_mₑ": {"at 2° from a": 2.9, "at 5° from [01−1]": 16, "at 14° from [111]": "over 50"}, "hole_density_of_states_mass_mₑ": 7.8, "effective_density_of_valence_states_at_300_K_per_cm3": 5.4e+20, "valence_top_at": "zone-boundary point k = (0.5, −0.5, 0)", "distance_to_the_next_valence_band_eV": 0.13}, "ground_state": {"method": "r²SCAN+rVV10", "program": "dft", "energy_above_hull_meV_per_atom": 292, "magnetic_order": "none"}, "notes_on_the_results": {"notes": ["Electrons, whose edge lies at the zone-boundary point k = (0, 0, 0.5): 3.24 mₑ at 8° from [10−1], 8.70 at 8° from b and 53 at 22° from [101], with a harmonic mean of 6.77. Their density-of-states mass, with all bands and valleys, is 6.44 mₑ. At the edge's own wavevector, the next band lies 0.26 eV higher. Among the states within 0.1 eV of the edge, that vertical distance falls to about 0.13 eV.", "Holes, whose edge lies at the zone-boundary point k = (0.5, −0.5, 0): 2.90 mₑ at 2° from a, 15.7 at 5° from [01−1] and 430 at 14° from [111], with a harmonic mean of 7.30. Their density-of-states mass, with all bands and valleys, is 7.76 mₑ. At the edge's own wavevector, the next band lies 0.44 eV lower. Among the states within 0.1 eV of the edge, that vertical distance falls to about 0.13 eV."], "on_the_method": {"known_error": "We have no test on crystals of molecules or on bands as narrow as its electrons' and holes', whose masses depend strongly on the functional, and whose real carriers often hop as small polarons."}}, "run_times": {"this_property": ["r²SCAN+rVV10 single point with band energies, 5 runs (60 atoms, 24 k-points): from 19 s (bands at 50 k-points) to 70 s (bands at 320 k-points) on 16 vCPUs (Intel Xeon), summing to 3.6 min.", "BoltzTraP2, band interpolation and Boltzmann transport (60 atoms, 5 bands, 429 irreducible k-points): 3 s on 4 vCPUs (AMD EPYC).", "Together these used 58 vCPU-minutes."]}}